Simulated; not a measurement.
{"formula": "Ba2CrO5", "space_group": "C2/m", "property": "spin–orbit splittings at the band edges", "method": {"name": "r²SCAN with spin–orbit coupling", "program": "dft", "known_error": "In our tests on 11 semiconductors with no atom heavier than tellurium, r²SCAN's split-off energies were typically 5% under the measured ones (in Carrier and Wei, arXiv:cond-mat/0403409), while its gaps are usually too narrow, and its spin splittings have had only one test against measurement (Sakano et al., arXiv:1205.3005)."}, "notes": ["The bands, and so the gap, were made self-consistent with spin–orbit coupling, with no atom moved.", "The crystal has an inversion, which with time reversal keeps every level twofold, so no band's spins are split.", "Coordinates of k are in the reciprocal axes of the conventional cell.", "The remaining notes are on the crystal's structure and ground state.", "The gap in r²SCAN is typically 20 to 30% too narrow, by our tests."], "values": {"r²SCAN_gap_without_the_coupling_eV": 1.33, "r²SCAN_gap_with_the_coupling_eV": 1.33, "valence_top_at": "zone-boundary point k = (1, 0, −0.5)", "conduction_bottom_at": "near k = (0, 0.58, 0)", "valence_spin_splitting_meV": 0, "valence_spin_splitting_coefficient_α_eV_Å": 0, "conduction_spin_splitting_meV": 0, "conduction_spin_splitting_coefficient_α_eV_Å": 0}, "structure": {"cell": {"a": 14.453, "b": 5.946, "c": 7.532, "beta": 116.21}, "sites": [["Ba", "4i", 0.0142, 0, 0.2659], ["Ba", "4i", 0.3477, 0, 0.8836], ["Cr", "4i", 0.3315, 0, 0.3524], ["O", "4g", 0, 0.2473, 0], ["O", "4i", 0.2156, 0, 0.3413], ["O", "4i", 0.4156, 0, 0.5848], ["O", "8j", 0.1552, 0.2732, 0.7614]], "relaxed_in": "r²SCAN", "starting_structure": "a calculated one from the Open Quantum Materials Database"}, "ground_state": {"method": "r²SCAN", "program": "dft", "energy_above_hull_meV_per_atom": 8, "magnetic_order": "none"}, "notes_on_the_results": {"notes": ["Without the coupling, neither edge is a threefold level that lies clear of the other bands, so no split-off energy is given."]}, "run_times": {"this_property": ["r²SCAN+SOC single point with band energies (16 atoms, 36 k-points, with a search for the band edges over many further k-points): 17 s on 16 vCPUs (AMD EPYC)."]}}